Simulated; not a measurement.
{"formula": "VIrP", "space_group": "Pnma", "property": "electric field gradients and quadrupole couplings", "method": {"name": "r²SCAN", "program": "dft", "known_error": "These runs use the DFT code's usual PAW data, as the ground state did."}, "notes": ["The gradients are for atoms at rest. Vzz is the tensor's principal value of largest size. A coupling is the size of eQVzz/h, for the isotope's tabulated quadrupole moment Q (Stone, IAEA, INDC(NDS)-0833, 2021).", "Spin–orbit coupling is left out, which can move the gradients at and beside Ir. In our tests it moved some heavy elements' by next to nothing, and Bi's in Bi₂Se₃ by over half.", "The gradients are those of the magnetic state, whose order, uneven filling of the orbitals or slight distortion can give a site a gradient or an asymmetry that the structure's symmetry forbids. Where it makes a site's atoms differ, the largest is given. An NQR line leaves out the hyperfine field of that order, which would split it.", "The remaining notes are on the crystal's structure and ground state.", "r²SCAN can choose the wrong magnetic order, or give one to a crystal that really has none."], "caution": "The crystal's structure or ground state is in some doubt; see the notes after the results.", "values": {"sites": {"V": {"Vzz_1e21_V_per_m2": 2.61, "asymmetry": 0.73, "isotope": "51V", "quadrupole_coupling_size_MHz": 3.29, "highest_NQR_line_MHz": 0.664}, "Ir": {"Vzz_1e21_V_per_m2": -5.69, "asymmetry": 0.41, "Vzz_axis": "along c", "isotope": "191Ir", "quadrupole_coupling_size_MHz": 112, "highest_NQR_line_MHz": 57.7}, "P": {"Vzz_1e21_V_per_m2": -1.35, "asymmetry": 0.48}}}, "structure": {"cell": {"a": 6.172, "b": 3.767, "c": 6.973}, "sites": [["V", "4c", 0.028, 0.25, 0.1685], ["Ir", "4c", 0.1464, 0.25, 0.5666], ["P", "4c", 0.2585, 0.25, 0.8782]], "relaxed_in": "r²SCAN", "starting_structure": "a calculated one from the Alexandria database"}, "ground_state": {"method": "r²SCAN", "program": "dft", "energy_above_hull_meV_per_atom": 0, "magnetic_order": "antiferromagnetic"}, "notes_on_the_results": {"notes": ["By Löwdin's projections in the DFT code, Ir's d orbitals hold 8.11 electrons, and dxy + dx²−y² − (dxz + dyz)/2 − dz² is +0.04, with z along the axis of Vzz. These counts move charge from anions to cations, so they compare only between sites with like neighbours, and to about 0.03 electron. A positive imbalance makes Vzz more positive, but uneven p orbitals, which aren't counted, often outweigh it.", "The gradient at Ir is less sure than the known error says.", "The remaining notes are on the crystal's structure and ground state.", "Calculated moments can open a gap as narrow as this crystal's in one that is really a metal, as r²SCAN's do in TaSe₂, though a real gap may also be wider."]}, "run_times": {"this_property": ["r²SCAN single point with electric field gradients (12 atoms, 224 k-points, spin-polarised): 2.4 min on 4 vCPUs (Intel Xeon).", "r²SCAN single point (12 atoms, 224 k-points, spin-polarised): 1.8 min on 4 vCPUs (AMD EPYC).", "Together these used 17 vCPU-minutes."]}}